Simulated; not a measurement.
{"formula": "C6H12ClCuNO5", "space_group": "Cc", "property": "magnetic ground state among collinear orders", "method": {"name": "r²SCAN+rVV10", "program": "dft", "known_error": "On insulators without a U in our tests, it told rightly whether a magnet has a net moment or is an antiferromagnet in 124 of 135, missed measured ordered moments by 0.4 μB on average, and gave an order to 9 of 22 that really have none."}, "notes": ["The moments are spins alone, and a site's is that within a sphere whose radius is about 0.4 of its atom's shortest bond.", "A label such as O4 counts that element's sites, in the structure's order.", "r²SCAN binds monovalent Cu in oxides too weakly against divalent Cu and the metal, by about 0.1 eV for each Cu atom in our test against measurement. So it makes Cu₂O unstable against CuO and Cu, though the real one is stable. r²SCAN binds monovalent Cu in halides too weakly against divalent Cu and the metal, by 0.3 to 0.5 eV for each Cu atom in our tests against measurement. So it makes the real CuCl, CuBr and CuI unstable, and halides with less Cu too stable.", "Without a U, the gap in r²SCAN+rVV10 of a compound with moments on an open d shell can be several times too narrow."], "caution": "Some of these results are doubtful; see the notes after them.", "structure": {"cell": {"a": 7.863, "b": 19.815, "c": 5.994, "beta": 109.52}, "sites": [["N", "4a", 0.0002, 0.116, -0.0005], ["H", "4a", 0.0062, 0.0771, 0.1142], ["H", "4a", 0.0468, 0.2309, 0.5459], ["H", "4a", 0.1638, 0.2454, 0.9618], ["H", "4a", 0.1844, 0.0745, 0.5814], ["H", "4a", 0.2342, 0.1966, 0.332], ["H", "4a", 0.2841, 0.0348, 0.0559], ["H", "4a", 0.3045, 0.2033, 0.8303], ["H", "4a", 0.3672, 0.3359, 0.7116], ["H", "4a", 0.3968, 0.0891, 0.9155], ["H", "4a", 0.4471, 0.0992, 0.5287], ["H", "4a", 0.4326, 0.1721, 0.2732], ["H", "4a", 0.4355, 0.2813, 0.5272], ["Cu", "4a", 0.3871, 0.4231, 0.1759], ["C", "4a", 0.1769, 0.1998, 0.8641], ["C", "4a", 0.1859, 0.1372, 0.0174], ["C", "4a", 0.1949, 0.3353, 0.3533], ["C", "4a", 0.2663, 0.0764, 0.9317], ["C", "4a", 0.2996, 0.1551, 0.2715], ["C", "4a", 0.3811, 0.3313, 0.5373], ["O", "4a", 0.0299, 0.1947, 0.6481], ["O", "4a", 0.0756, 0.2963, 0.3669], ["O", "4a", 0.1445, 0.0535, 0.706], ["O", "4a", 0.1686, 0.3789, 0.1867], ["O", "4a", 0.32, 0.0985, 0.4245], ["Cl", "4a", 0.2752, 0.4585, 0.8034]], "relaxed_in": "r²SCAN+rVV10", "starting_structure": "a measured one from the Crystallography Open Database"}, "values": {"magnetic_order": "ferromagnetic", "kind_of_order_is_decided_in_this_method": false, "net_moment_μB_per_formula_unit": 1.0, "magnetisation_T": 0.053, "site_moments_μB": {"N": 0.04, "Cu": 0.65, "O4": 0.06, "Cl": 0.06}, "list_of_orders": [{"order": "parallel spins", "energy_meV_per_magnetic_atom": 0}, {"order": "spins opposed in none of the Cu–Cu pairs at 4.27 Å, none at 7.86 Å and all at 7.98 Å", "energy_meV_per_magnetic_atom": 0.0}, {"order": "spins opposed in none of the Cu–Cu pairs at 4.27 Å, all at 7.86 Å and half at 7.98 Å", "energy_meV_per_magnetic_atom": 0.1}, {"order": "spins opposed in half of the Cu–Cu pairs at 4.27 Å, all at 7.86 Å and all at 7.98 Å", "energy_meV_per_magnetic_atom": 0.6}, {"order": "spins opposed in all of the Cu–Cu pairs at 4.27 Å, none at 7.86 Å and none at 7.98 Å", "energy_meV_per_magnetic_atom": 1.2}]}, "ground_state": {"method": "r²SCAN+rVV10", "program": "dft", "energy_above_hull_meV_per_atom": 194}, "notes_on_the_results": {"notes": ["By their coarse meshes of k-points, the list's energies can be several meV off.", "The magnetic order is undecided, since the lowest states are too close to rank with confidence. One of them has opposed spins and no net moment, and the values are for another.", "This is the lowest state found from ten collinear starts. The list's distances and energies, per Cu, are from rougher runs with fewer k-points, on the structure relaxed from parallel spins. With the full k-points, and relaxed only where that promised a gain, the best other state lies 0.1 meV per Cu higher. The list leaves out further states, from +0.7 up."]}}